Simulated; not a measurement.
{"formula": "K2P", "space_group": "R-3m", "property": "effective masses", "method": {"name": "r²SCAN+rVV10 without spin–orbit coupling or phonons, as the bare bands' conductivity masses, averaged over each edge's carriers at 300 K", "program": "The DFT code and BoltzTraP2 26.3.1"}, "notes": ["A carrier's mass is the harmonic mean over directions.", "The distance to the next band is the least at one k-point, among the states within 0.1 eV of the edge.", "Coordinates of k are in the reciprocal axes of the conventional cell."], "caution": "Some of these results are doubtful; see the notes after them.", "structure": {"cell": {"a": 5.468, "c": 21.11}, "sites": [["K", "6c", 0, 0, 0.1425], ["K", "6c", 0, 0, 0.298], ["P", "6c", 0, 0, 0.4452]], "relaxed_in": "r²SCAN+rVV10", "starting_structure": "a calculated one from the Alexandria database"}, "values": {"electron_mass_mₑ": 0.32, "electron_masses_by_direction_mₑ": {"in the ab plane": 0.27, "along c": 0.56}, "electron_density_of_states_mass_mₑ": 0.32, "effective_density_of_conduction_states_at_300_K_per_cm3": 4.5e+18, "conduction_bottom_at": "zone-boundary point k = (0, 0, 1.5)", "distance_to_the_next_conduction_band_eV": 1.66, "hole_mass_mₑ": 2.8, "hole_masses_by_direction_mₑ": {"in the ab plane": 3.4, "along c": 2.0}, "hole_density_of_states_mass_mₑ": 4.6, "effective_density_of_valence_states_at_300_K_per_cm3": 2.5e+20, "valence_top_at": "Γ", "distance_to_the_next_valence_band_eV": 0.0}, "ground_state": {"method": "r²SCAN+rVV10", "program": "dft", "energy_above_hull_meV_per_atom": 30, "magnetic_order": "none"}, "notes_on_the_results": {"notes": ["Two bands meet at the valence top, to within 5 meV.", "The gap of these bands, 0.36 eV, is well under HSE06's with spin–orbit coupling, 0.67, so a light band's mass is probably too light.", "The remaining notes are on the crystal's structure and ground state.", "In r²SCAN+rVV10, a gap as narrow as this crystal's is often half the real one, or less."], "on_the_method": {"known_error": "These bands' gap is far from HSE06's, which our tests don't cover, and a light band's mass can then be off by a factor of two or more."}}, "run_times": {"this_property": ["r²SCAN+rVV10 single point with band energies, 3 runs (6 atoms, 196 k-points): from 8 s (bands at 40 k-points) to 11 s (bands at 114 k-points) on 4 vCPUs (Intel Xeon), summing to 28 s.", "r²SCAN+rVV10 single point with band energies, 3 runs (6 atoms, 196 k-points): from 5 s to 11 s (both of those: bands at 320 k-points) on 16 vCPUs (Intel Xeon), summing to 24 s.", "BoltzTraP2, band interpolation and Boltzmann transport (6 atoms, 3 bands, 386 irreducible k-points): 16 s on 4 vCPUs (Intel Xeon).", "Together these used 9.3 vCPU-minutes."]}}